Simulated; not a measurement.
{"formula": "La2AuScTe5", "space_group": "Cmc2_1", "property": "electric field gradients and quadrupole couplings", "method": {"name": "r²SCAN+rVV10", "program": "dft", "known_error": "These runs use's own PAW data, which differ from the ground state's."}, "notes": ["The gradients are for atoms at rest. Vzz is the tensor's principal value of largest size. A coupling is the size of eQVzz/h, for the isotope's tabulated quadrupole moment Q (Stone, IAEA, INDC(NDS)-0833, 2021). A site's number counts its element's sites in the structure's order.", "Spin–orbit coupling is left out, which can move the gradients at and beside Au and Te. In our tests it moved some heavy elements' by next to nothing, and Bi's in Bi₂Se₃ by over half.", "The remaining notes are on the crystal's structure and ground state.", "The ground state's band edges weren't searched for again with spin–orbit coupling, so its gap with that may be too wide. The ground state's two gaps alone don't show whether spin–orbit coupling has inverted the bands.", "Without spin–orbit coupling, a narrow gap in r²SCAN+rVV10 of a compound of Sb, Te, Hg or Tl can be too wide as well as too narrow."], "caution": "Some of these results are doubtful; see the notes after them.", "structure": {"cell": {"a": 4.347, "b": 18.966, "c": 12.997}, "sites": [["La", "4a", 0, 0.115, 0], ["La", "4a", 0, 0.1242, 0.3813], ["Au", "4a", 0, 0.4252, 0.2371], ["Sc", "4a", 0, 0.1871, 0.6803], ["Te", "4a", 0, 0.042, 0.6249], ["Te", "4a", 0, 0.2898, 0.0283], ["Te", "4a", 0, 0.3007, 0.343], ["Te", "4a", 0, 0.3484, 0.6885], ["Te", "4a", 0, 0.499, 0.9164]], "relaxed_in": "r²SCAN+rVV10", "starting_structure": "a calculated one from the Alexandria database"}, "values": {"sites": {"La1": {"Vzz_1e21_V_per_m2": 4.91, "asymmetry": 0.7, "isotope": "139La", "quadrupole_coupling_size_MHz": 24.5, "highest_NQR_line_MHz": 4.97}, "La2": {"Vzz_1e21_V_per_m2": 4.47, "asymmetry": 0.91, "isotope": "139La", "quadrupole_coupling_size_MHz": 22.3, "highest_NQR_line_MHz": 4.35}, "Au": {"Vzz_1e21_V_per_m2": 12.7, "asymmetry": 0.49, "Vzz_axis": "at 73° to its shortest bond (to Te)", "isotope": "197Au", "quadrupole_coupling_size_MHz": 168, "highest_NQR_line_MHz": 87.5}, "Sc": {"Vzz_1e21_V_per_m2": -1.37, "asymmetry": 0.64, "isotope": "45Sc", "quadrupole_coupling_size_MHz": 7.29, "highest_NQR_line_MHz": 1.49}, "Te1": {"Vzz_1e21_V_per_m2": -22.3, "asymmetry": 0.29}, "Te2": {"Vzz_1e21_V_per_m2": -8.44, "asymmetry": 0.52}, "Te3": {"Vzz_1e21_V_per_m2": 17.4, "asymmetry": 0.22}, "Te4": {"Vzz_1e21_V_per_m2": 5.47, "asymmetry": 0.3}, "Te5": {"Vzz_1e21_V_per_m2": 13.8, "asymmetry": 0.25}}}, "ground_state": {"method": "r²SCAN+rVV10", "program": "dft", "energy_above_hull_meV_per_atom": 37, "magnetic_order": "none"}, "notes_on_the_results": {"notes": ["By Löwdin's projections in the DFT code, Au's d orbitals hold 9.72 electrons, and dxy + dx²−y² − (dxz + dyz)/2 − dz² is +0.02, with z along the axis of Vzz. These counts move charge from anions to cations, so they compare only between sites with like neighbours, and to about 0.03 electron. A positive imbalance makes Vzz more positive, but uneven p orbitals, which aren't counted, often outweigh it.", "The gradient at Au is less sure than the known error says. Those of linear gold(I) were 11 to 38% too small, and those of square-planar gold(III) up to 1.9 mm/s off, most of all where the measured one is near zero.", "Where the asymmetry is near 1, Vzz's sign and axis say little."]}, "run_times": {"this_property": ["r²SCAN+rVV10 single point with electric field gradients (18 atoms, 80 k-points): 76 s on 4 vCPUs (Intel Xeon).", "r²SCAN+rVV10 single point (18 atoms, 80 k-points): 42 s on 16 vCPUs (AMD EPYC).", "Together these used 16 vCPU-minutes."]}}